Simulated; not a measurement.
{"formula": "SrCaMgAsP", "space_group": "Cmc2_1", "property": "phonon spectrum", "method": {"name": "harmonic phonons by finite displacements in r²SCAN+rVV10", "program": "The DFT code for the forces and phonopy 4.13 for the interpolation, with our own scripts for the force constants and sums", "known_error": "In our tests of r²SCAN on insulators without moments, the highest optical frequency at Γ, without any longitudinal shift, was typically 1.3% from the measured one (91 crystals) and the entropy at 298 K 1.2% (62), with nine in ten within about 6 and 4%, but one soft polar mode was 30% too low."}, "notes": ["The force constants are from frozen waves at 6 distinct wavevectors, on a superlattice that is at least 8 Å across.", "The LO–TO splitting is from Born charges and ε∞ found by perturbation theory with r²SCAN.", "The optical frequencies at Γ are without the shift of the longitudinal modes.", "On a superlattice under 10 Å across the displacements may be off by 5% or more, since it has few of the long waves on which they rest.", "The sums over the modes are given whether or not the crystal survives to each temperature, and leave out anharmonicity and thermal expansion.", "An instability between the calculated wavevectors could be missed, as could a weak one to a uniform strain.", "The Debye temperature is that of a Debye spectrum with the same mean frequency, and can lie far from the usual one, which rests on the sound waves.", "The dispersion's lines are in the reciprocal axes of the conventional cell, and run from Γ up to the wave that doubles the primitive cell. A point with * is interpolated, which is least sure for the lowest branches, and can make a real mode imaginary. At ζ = 0 the longitudinal modes have their shift for that direction. On a superlattice under 10 Å across, a low mode with * can be off by half or more, as one was in our test of HfVGe.", "Wavevectors q are in the reciprocal axes of the conventional cell. After ≡ comes the shortest equivalent one.", "The remaining notes are on the crystal's structure and ground state.", "The gap in r²SCAN+rVV10 is typically 20 to 30% too narrow, by our tests."], "structure": {"cell": {"a": 4.328, "b": 16.911, "c": 6.91}, "sites": [["Sr", "4a", 0, 0.1967, 0], ["Ca", "4a", 0, 0.0266, 0.2957], ["Mg", "4a", 0, 0.4052, 0.1354], ["As", "4a", 0, 0.1697, 0.5337], ["P", "4a", 0, 0.4443, 0.5052]], "relaxed_in": "r²SCAN+rVV10", "starting_structure": "a calculated one from the Open Quantum Materials Database"}, "values": {"has_imaginary_modes": false, "highest_frequency_cm-1": 343, "optical_frequencies_at_gamma_cm-1": [81, 87, 96, 101, 103, 104, 128, 133, 138, 150, 157, 167, 178, 183, 188, 199, 205, 226, 230, 240, 257, 257, 291, 304, 306, 312, 315], "highest_longitudinal_frequency_at_gamma_cm-1": 343, "frequencies_at_zone_boundary_cm-1": {"q = (1, 0, 1/2) ≡ (0, 1, 1/2)": [48, 48, 75, 75, 96, 96, 112, 112, 121, 121, 140, 140, 156, 156, 170, 170, 180, 180, 205, 205, 221, 221, 237, 237, 293, 293, 314, 314, 321, 321], "q = (1, 0, 0) ≡ (0, 1, 0)": [53, 62, 64, 67, 88, 90, 91, 96, 106, 118, 136, 139, 155, 165, 167, 179, 187, 188, 201, 205, 231, 232, 248, 261, 261, 288, 305, 312, 315, 333], "q = (0, 0, 1/2)": [54, 54, 69, 69, 76, 76, 116, 116, 116, 116, 144, 144, 155, 155, 173, 173, 182, 182, 207, 207, 221, 221, 235, 235, 293, 293, 314, 314, 321, 321], "q = (1/2, 1/2, 1/2)": [60, 60, 97, 97, 110, 110, 112, 112, 129, 129, 143, 143, 161, 161, 180, 180, 196, 196, 201, 201, 229, 229, 253, 253, 270, 270, 299, 299, 330, 330], "q = (1/2, 1/2, 0)": [75, 80, 86, 89, 98, 103, 115, 116, 123, 128, 148, 154, 165, 166, 169, 179, 196, 198, 203, 208, 213, 236, 249, 256, 258, 260, 300, 303, 322, 339]}, "dispersion_cm-1": {"(ζ, 0, 0)": {"ζ = 0": [0, 0, 0, 81, 87, 96, 103, 103, 105, 128, 133, 138, 150, 160, 167, 178, 183, 188, 199, 205, 226, 240, 257, 257, 275, 291, 304, 306, 313, 343], "ζ = 1/2*": [75, 80, 86, 89, 99, 103, 115, 116, 123, 127, 149, 154, 165, 166, 168, 179, 196, 199, 203, 208, 213, 236, 249, 256, 257, 260, 300, 303, 322, 339], "ζ = 1": [53, 62, 64, 67, 88, 90, 91, 96, 106, 118, 136, 139, 155, 165, 167, 179, 187, 188, 201, 205, 231, 232, 248, 261, 261, 288, 305, 312, 315, 333]}, "(0, ζ, 0)": {"ζ = 0": [0, 0, 0, 81, 87, 96, 101, 103, 104, 128, 133, 138, 157, 167, 177, 178, 186, 189, 199, 205, 226, 230, 249, 257, 264, 291, 304, 313, 315, 333], "ζ = 1/2*": [30, 35, 51, 77, 86, 92, 92, 99, 110, 129, 132, 137, 156, 167, 167, 180, 187, 188, 200, 205, 230, 231, 248, 259, 263, 289, 304, 312, 315, 333], "ζ = 1": [53, 62, 64, 67, 88, 90, 91, 96, 106, 118, 136, 139, 155, 165, 167, 179, 187, 188, 201, 205, 231, 232, 248, 261, 261, 288, 305, 312, 315, 333]}, "(0, 0, ζ)": {"ζ = 0": [0, 0, 0, 87, 93, 96, 101, 103, 103, 128, 133, 147, 150, 157, 167, 180, 183, 188, 201, 205, 230, 234, 240, 257, 284, 291, 306, 313, 315, 323], "ζ = 1/4*": [35, 40, 43, 80, 83, 93, 102, 105, 113, 126, 135, 151, 153, 156, 161, 179, 180, 192, 203, 211, 228, 228, 233, 242, 287, 296, 311, 313, 314, 323], "ζ = 1/2": [54, 54, 69, 69, 76, 76, 116, 116, 116, 116, 144, 144, 155, 155, 173, 173, 182, 182, 207, 207, 221, 221, 235, 235, 293, 293, 314, 314, 321, 321]}}, "density_of_states": {"bin_width_cm-1": 20, "percent_of_modes": [0, 1, 3, 5, 9, 10, 7, 10, 8, 7, 8, 7, 5, 4, 3, 7, 6, 0]}, "mean_frequency_cm-1": 182, "mean_frequency_by_element_cm-1": {"Sr": 104, "Ca": 185, "Mg": 252, "As": 139, "P": 227}, "debye_temperature_of_the_mean_frequency_K": 348, "widest_gap_cm-1": 0, "zero_point_energy_meV_per_atom": 33.8, "vibrational_free_energy_meV_per_atom": {"50 K": 33, "100 K": 30, "200 K": 12, "298 K": -16, "600 K": -145, "1000 K": -375}, "vibrational_entropy_J_per_K_mol_atoms": {"50 K": 3.0, "100 K": 10.3, "200 K": 23.1, "298 K": 32.0, "600 K": 48.7, "1000 K": 61.3}, "isochoric_heat_capacity_J_per_K_mol_atoms": {"50 K": 6.4, "100 K": 14.8, "200 K": 21.3, "298 K": 23.2, "600 K": 24.5, "1000 K": 24.8}, "isochoric_specific_heat_at_298_K_J_per_g_K": 0.449, "mean_on_site_force_constant_N_per_m": {"Sr": 63, "Ca": 89, "Mg": 99, "As": 101, "P": 99}, "rms_displacement_along_one_axis_at_298_K_Å": {"Sr": 0.108, "Ca": 0.096, "Mg": 0.097, "As": 0.096, "P": 0.087}, "rms_displacement_along_one_axis_at_0_K_Å": {"Sr": 0.046, "Ca": 0.051, "Mg": 0.057, "As": 0.044, "P": 0.052}, "rms_displacement_by_axis_at_298_K_Å": {"Sr": {"a": 0.099, "b": 0.093, "c": 0.128}, "Ca": {"a": 0.095, "b": 0.106, "c": 0.086}, "Mg": {"a": 0.087, "b": 0.096, "c": 0.107}, "As": {"a": 0.079, "b": 0.089, "c": 0.117}, "P": {"a": 0.086, "b": 0.09, "c": 0.086}}}, "ground_state": {"method": "r²SCAN+rVV10", "program": "dft", "energy_above_hull_meV_per_atom": 1, "magnetic_order": "none"}, "notes_on_the_results": {"notes": ["The zone's boundary is listed only where a wave doubles the cell. The softest mode there has 55% of its kinetic energy on Sr and 28% on As, and moves the atoms mostly along c. Sr moves furthest.", "The spectrum has no gap wider than 6 cm⁻¹."]}, "run_times": {"this_property": ["r²SCAN+rVV10 single point, 81 runs: from 8 s (10 atoms, 128 k-points) to 33 s (20 atoms, 64 k-points) on 16 vCPUs, summing to 27 min.", "r²SCAN DFPT permittivity and Born charges with their ground state (10 atoms, 60 k-points, 200-point k-mesh for the density and further k-points of its own for the field's response): 61 s on 16 vCPUs (AMD EPYC).", "phonopy, phonon spectrum and thermal properties from given force constants (10 atoms): 2 s on 4 vCPUs (AMD EPYC).", "phonopy, phonon density of states from given force constants (10 atoms): 2 s on 4 vCPUs (AMD EPYC).", "phonopy, phonon dispersion from given force constants (10 atoms): 2 s on 4 vCPUs (AMD EPYC).", "Together these used 7.5 vCPU-hours."]}}